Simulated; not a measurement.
{"formula": "In2BP3O12", "space_group": "P6_3/m", "property": "relaxed structure and ground state", "method": {"name": "r²SCAN+D4", "program": "dft", "in_general": "The crystal is relaxed with density functional theory in a plane-wave PAW code, using r²SCAN+D4, with spin. That is r²SCAN, a meta-GGA functional, with the D4 correction for dispersion forces. DFT starts from a learned potential's guess (PET-MAD or PET-OMat) where that lies near the starting structure, and from the starting structure too where the guess goes far. A few collinear magnetic orders are tried wherever a moment survives, and the relaxation keeps the starting symmetry unless such an order lowers it. All this is at 0 K, for perfectly ordered crystals, without zero-point energy, spin–orbit coupling or a Hubbard U. D4 adds an attraction between pairs of atoms, whose strength goes by their elements, their numbers of neighbours and their estimated charges, and a term for triples. For many elements the pairs' strength can change abruptly with the number of neighbours, which put steps of up to 40 meV per atom in the energies of their measured crystals as we scaled the cells. Such steps turned up with Be, Na, Mg, K, Ca, Cr, Mn, Fe, Co, Ni, Rb, Sr, Tc, Ru, Pd, In, Sn, Cs, Ba, Eu, Re, Os, Tl and Pb, though seldom with some of them. Smaller ones, of up to about 7 meV per atom, also turned up with some of the other elements, most often Mo and W."}, "notes": ["The dispersion term of r²SCAN+D4 can change abruptly with an atom's number of neighbours. As we scaled measured crystals' cells, this put steps of up to 8 meV per atom in the energies of some with In. We didn't check this crystal or its elements' references for such a step. One could make its cell and energy wrong."], "structure": {"cell": {"a": 8.164, "c": 7.774}, "sites": [["In", "4f", "1/3", "2/3", 0.0447], ["B", "2a", 0, 0, 0.25], ["P", "6h", 0.3497, 0.0419, 0.25], ["O", "6h", 0.0641, 0.1891, 0.25], ["O", "6h", 0.1227, 0.5143, 0.25], ["O", "12i", 0.1552, 0.7377, 0.5862]], "relaxed_in": "r²SCAN+D4", "starting_structure": "a measured one from the Crystallography Open Database", "before_relaxation": {"space_group": "P6_3/m", "cell": {"a": 8.17, "c": 7.737}, "sites": [["In", "4f", "1/3", "2/3", 0.0442], ["B", "2a", 0, 0, 0.25], ["P", "6h", 0.3506, 0.0417, 0.25], ["O", "6h", 0.0611, 0.188, 0.25], ["O", "6h", 0.1251, 0.5137, 0.25], ["O", "12i", 0.1539, 0.7338, 0.5866]]}}, "values": {"volume_Å3_per_atom": 12.47, "density_g_per_cm3": 3.89, "formation_energy_eV_per_atom": -2.349, "band_gap_eV": 4.91, "least_direct_gap_eV": 4.91, "magnetic_order": "none"}, "measured": ["Measured at an unlisted temperature: a = 8.170 Å and c = 7.737 Å (Zhang et al., Journal of Solid State Chemistry, 2010; COD 1563587). The relaxed volume is 0.3% larger. In the measured cell, the relaxed fractional coordinates put every atom within 0.03 Å of its measured place."], "notes_on_the_results": {"notes": ["Relaxed In₂BP₃O₁₂: space group P6_3/m, 36 atoms in the primitive cell, 12.47 Å³ per atom, 3.89 g/cm³", "Neighbours: In has 6 O (3 at 2.08 and 3 at 2.22 Å) [InO₆ octahedron, angles 74 to 98°]. B has 3 O at 1.36 Å. P has 4 O (2 at 1.51, 1 at 1.54 and 1 at 1.59 Å). O1 has 1 B at 1.36 Å and 1 P at 1.59 Å (B–O–P 132°). O2 has 1 P at 1.54 Å and 2 In at 2.22 Å. O3 has 1 P at 1.51 Å and 1 In at 2.08 Å (P–O–In 141°). The shortest In–In distance is 3.19 Å.", "Formation energy: −2.349 eV per atom, from fcc In (space group Fm-3m, not its usual form), α-rhombohedral B (space group R-3m), black P (space group Cmce; measured enthalpies usually start from red P or else from white P, which lies higher) and O₂ molecules.", "Magnetism: no moments survive from a start with parallel spins.", "Band gap (r²SCAN+D4): 4.91 eV, direct, at Γ."]}, "run_times": {"this_calculation": ["The learned potential PET-MAD, first guess at the structure, which DFT may not use (36 atoms): 11 s on 4 vCPUs (AMD EPYC).", "r²SCAN+D4 single point (36 atoms, 3×3×3 k-mesh, spin-polarised): 16 s on 4 vCPUs (AMD EPYC).", "r²SCAN+D4 single point (36 atoms, 5×5×5 k-mesh): 11 s on 16 vCPUs (AMD EPYC).", "r²SCAN+D4 relaxation (36 atoms, 3×3×3 k-mesh, 7 steps): 11 s on 16 vCPUs (AMD EPYC).", "r²SCAN+D4 single point with band energies (36 atoms, 3×3×3 k-mesh, bands at 48 k-points): 10 s on 16 vCPUs (AMD EPYC).", "r²SCAN+D4 single point with band energies (36 atoms, 3×3×3 k-mesh, bands at 3 k-points): 7 s on 4 vCPUs (AMD EPYC).", "Together these used 11 vCPU-minutes."]}}